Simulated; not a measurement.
{"formula": "La2Pt2Te", "space_group": "I4/mmm", "property": "optical response and colour of a metal", "method": {"name": "r²SCAN+rVV10", "program": "dft", "known_error": "In our tests on 21 metals, its reflectance near 633 nm missed the measured one by 4 percentage points in the median, but by 19 to 28 in copper, TiN and AuAl₂, and in an earlier test by 38 in VN."}, "notes": ["The spectrum is that of independent particles, without local fields or spin–orbit coupling. The free electrons' damping isn't calculated, but taken as 0.1 eV. The transitions between bands are smeared by 0.1 eV, and their lifetimes, which would smooth peaks and dips, are left out.", "A reflectance is a flat surface's at normal incidence, and the colour is that of its mirror reflection in daylight. They and ε are means over polarisations. The film is free-standing and has that mean ε, and the sunlight is AM1.5G. The sphere is far smaller than the wavelength, and a value for a range is a mean over photon energy. The dip is the lowest clear local minimum from 390 to 750 nm, and its place is only rough.", "r²SCAN+rVV10 misplaces the f levels of La, so the transitions from or to them are unreliable.", "The lowest plasmon is taken as the first energy at which ε₁ rises through zero with an ε₂ under 2, or under 5 if that zero is sharp. The strongest peak of energy loss can lie far higher. Over 8 eV ε₁ often grazes zero, so the plasmon can be many eV wide, and another zero could have counted. Its energy hasn't been tested against measurement."], "structure": {"cell": {"a": 4.018, "c": 16.318}, "sites": [["La", "4e", 0, 0, 0.3788], ["Pt", "4d", 0, 0.5, 0.25], ["Te", "2a", 0, 0, 0]], "relaxed_in": "r²SCAN+rVV10", "starting_structure": "a calculated one from the Alexandria database"}, "values": {"unscreened_plasma_energy_of_free_electrons_eV": 2.76, "least_unscreened_plasma_energy_over_polarisations_eV": 1.98, "polarisation_of_plasmon_and_onset": "across c", "lowest_plasmon_eV": 12.82, "interband_onset_eV": null, "reflectance_percent": {"450 nm": 38, "550 nm": 44, "633 nm": 47, "650 nm": 48}, "permittivity_at_633_nm": {"ε1": 2.9, "ε2": 15}, "dip_in_reflectance": {"wavelength_nm": 480, "reflectance_percent": 37}, "interband_ε2": {"0.5 eV": 1.4, "0.75 eV": 9.4, "1 eV": 21, "1.25 eV": 19, "1.5 eV": 15, "2 eV": 14, "3 eV": 9.6, "5 eV": 12}, "colour_CIELAB": {"L*": 72, "a*": 2, "b*": 7, "C*": 7}, "sunlight_absorbed_by_an_opaque_piece_percent": 56, "daylight_through_a_10_nm_film_percent": 36, "width_of_hyperbolic_range_eV": 0.0, "absorption_of_a_small_sphere_in_water_um2_per_um3": {"400 to 700 nm": 14, "700 to 1350 nm": 4.3}, "mean_interband_ε2_from_800_to_2500_nm": 14}, "ground_state": {"method": "r²SCAN+rVV10", "program": "dft", "energy_above_hull_meV_per_atom": 116, "magnetic_order": "none"}, "notes_on_the_results": {"notes": ["The free electrons' plasma energy is 2.76 eV (3.1 across c and 2.0 along c). The plasmon is given for light polarised across c, where the crystal conducts best. That polarisation's ε₁ first rises through zero at 0.55 eV, but with an ε₂ of 6.6 that is too damped to count as a plasmon. The lowest zero that is sharp, or has little loss, is the plasmon at 12.82 eV.", "Up to 8 eV, the mean ε₂ of the transitions between bands has local peaks of 20 at 1.0 eV, 21 at 1.7 eV and 14 at 4.6 eV. For light polarised across c, the ε₂ of the transitions between bands is already over 1 at 0.3 eV, the lowest energy that is looked at, so no onset is given. A clear window, in which it stays under 1 just above the plasmon, is looked for only where the plasmon lies under 5 eV.", "At 633 nm, by axis, ε is −0.49 + 18i across c and 9.6 + 8.5i along c. Depending on the polarisation, it reflects 53% across c and 35% along c, a contrast of 18 points.", "The absorption of a small sphere of it in water has no strong, clear peak between 0.5 and 5 eV, but rises to 42 μm² per μm³ by 5 eV. The sphere's plasmon needs ε₁ near −3.5 and a small ε₂.", "From 4.76 eV to 5.38 eV, ε₁ is negative for one polarisation and positive for another, and that is the widest of several such stretches. But to count as hyperbolic it has to be larger in size than ε₂ in both, and no such range is 0.05 eV wide. Within that stretch it comes nearest at 4.87 eV, where ε is 1.3 + 10i across c and −2.6 + 19i along c."]}, "run_times": {"this_property": ["r²SCAN+rVV10 single point with independent-particle optics (5 atoms, 512 k-points, 109 bands, k·p interpolation between the k-points): 1.8 min on 4 vCPUs (Intel Xeon)."]}}